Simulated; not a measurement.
{"formula": "La4Ni3O10", "space_group": "Cmce", "property": "a calculation that gave no result", "of": {"calculation": "magnetocrystalline anisotropy", "settings": {"functional": "r2SCAN", "self-consistent": false}}, "method": {"name": "magnetocrystalline anisotropy, for the crystal as relaxed in r²SCAN+U (U = 2.4 eV on Ni)", "program": "dft"}, "notes": ["The remaining notes are on the crystal's structure and ground state.", "r²SCAN+U can choose the wrong magnetic order, or give one to a crystal that really has none."], "caution": "The crystal's structure or ground state is in some doubt; see the notes after the results.", "structure": {"cell": {"a": 5.423, "b": 27.914, "c": 5.519}, "sites": [["La", "8f", 0, 0.0678, 0.4983], ["La", "8f", 0, 0.1989, 0.4891], ["Ni", "4a", 0, 0, 0], ["Ni", "8f", 0, 0.1388, 0.9979], ["O", "8e", 0.25, 0.0101, 0.25], ["O", "8e", 0.25, 0.1323, 0.25], ["O", "8e", 0.25, 0.3533, 0.25], ["O", "8f", 0, 0.0675, 0.9359], ["O", "8f", 0, 0.2165, 0.0443]], "relaxed_in": "r²SCAN+U (U = 2.4 eV on Ni)", "starting_structure": "a measured one from the Crystallography Open Database"}, "ground_state": {"method": "r²SCAN+U", "program": "dft", "energy_above_hull_meV_per_atom": 0, "magnetic_order": "ferromagnetic", "kind_of_order_is_decided_in_this_method": false}, "notes_on_the_results": {"notes": ["The anisotropy is not settled, since the spins' response to spin–orbit coupling could not be solved.", "The remaining notes are on the crystal's structure and ground state.", "The magnetic order is undecided, since the lowest states are too close to rank with confidence.", "The crystal comes out as a metal with its U, which suits insulators: a U favours moments, and an order of charges or orbitals that would open a gap can be missed."]}, "run_times": {"this_calculation": ["r²SCAN single point with force-theorem magnetic anisotropy, stopped by an error (34 atoms, 100 k-points, spin-polarised): 2.3 min on 16 vCPUs (AMD EPYC)."]}}